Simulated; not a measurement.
{"formula": "Mg4MnN4", "space_group": "P-1", "property": "band gap and magnetic moments under pressure", "method": {"name": "r²SCAN, from cells of slightly less and more volume with the shape and atoms relaxed, at 0 K", "program": "dft", "known_error": "In our tests of r²SCAN on nine mostly stiff crystals without moments, the gap's dE/d ln V was on average 1.0 eV from the measured one and its dE/dP 7 meV per GPa, though a soft crystal's error per GPa can be many times that, and those tests say nothing of a magnet's slopes."}, "notes": ["The remaining notes are on the crystal's structure and ground state.", "r²SCAN can choose the wrong magnetic order, or give one to a crystal that really has none."], "caution": "Some of these results are doubtful; see the notes after them.", "values": {"gap_slope_with_pressure_meV_per_GPa": 3.4, "gap_slope_with_log_volume_eV": -0.45, "least_direct_gap_slope_with_log_volume_eV": 0.15, "log_moment_slope_with_log_volume": 0.39, "hydrostatic_bulk_modulus_GPa": 132}, "structure": {"cell": {"a": 5.278, "b": 5.355, "c": 8.112, "alpha": 73.09, "beta": 83.66, "gamma": 69.48}, "sites": [["Mg", "2i", 0.2159, 0.3405, 0.294], ["Mg", "2i", 0.2424, 0.5558, 0.9199], ["Mg", "2i", 0.2402, 0.9784, 0.0847], ["Mg", "2i", 0.2529, 0.752, 0.4947], ["Mn", "2i", 0.233, 0.1047, 0.7287], ["N", "2i", 0.0149, 0.2997, 0.879], ["N", "2i", 0.016, 0.9106, 0.6983], ["N", "2i", 0.3243, 0.327, 0.5333], ["N", "2i", 0.4906, 0.8051, 0.8892]], "relaxed_in": "r²SCAN", "starting_structure": "a calculated one from the Materials Project"}, "ground_state": {"method": "r²SCAN", "program": "dft", "energy_above_hull_meV_per_atom": 126, "band_gap_eV": 0.4, "magnetic_order": "antiferromagnetic"}, "notes_on_the_results": {"notes": ["With 2% less and more volume (steps of 0.02 in ln V), and the shape and atoms relaxed, in the same magnetic order, the pressure changes by +2.75 and −2.53 GPa, which is a bulk modulus of 132 GPa. Each 1% of volume changes a by 0.34%, b by 0.32% and c by 0.34%, and the angles too.", "The r²SCAN gap changes by +9 meV when squeezed and by −9 meV when stretched, so dE/d ln V is −0.45 eV and dE/dP is 3.4 meV per GPa.", "The least direct gap changes by −3 meV when squeezed and by +3 meV when stretched, so its dE/d ln V is 0.15 eV and its dE/dP is −1.1 meV per GPa.", "The integral of the spin density's size, which is 0.36 μB per atom, changes by −0.77% when squeezed and by +0.79% when stretched, so d ln m/d ln V is 0.39.", "A slope of under 1 eV in the volume is within the method's error, so even its sign is unsure.", "The remaining notes are on the crystal's structure and ground state.", "Without a U, the gap in r²SCAN of a compound with moments on an open d shell can be several times too narrow."]}, "run_times": {"this_property": ["r²SCAN relaxation in a fixed cell, 11 runs (18 atoms, 196 k-points, spin-polarised): from 48 s (3 steps) to 2.2 min (5 steps) on 16 vCPUs, summing to 15 min.", "r²SCAN single point with band energies, 3 runs (18 atoms, 196 k-points, spin-polarised): from 43 s (bands at 95 k-points) to 51 s (bands at 96 k-points) on 16 vCPUs (AMD EPYC), summing to 2.3 min.", "Together these used 4.6 vCPU-hours."]}}